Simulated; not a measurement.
{"formula": "InCrSbF6", "space_group": "P1", "property": "effective masses", "method": {"name": "r²SCAN+U+rVV10 without spin–orbit coupling or phonons, as the bare bands' conductivity masses, averaged over each edge's carriers at 300 K", "program": "The DFT code and BoltzTraP2 26.3.1"}, "notes": ["A carrier's mass is the harmonic mean over directions.", "The distance to the next band is the least at one k-point, among the states within 0.1 eV of the edge.", "A density-of-states mass is that of one band with both spins which would hold as many carriers.", "The moments are held in their order, which a real crystal may have lost at 300 K. Another order, even of nearly the same energy, can halve or double a heavy mass.", "These masses can depend strongly on the U, and with the same U two codes differed by a quarter in one of our tests. Real carriers in such a crystal may hop as small polarons, which are left out.", "Coordinates of k are in the reciprocal axes of the conventional cell.", "The remaining notes are on the crystal's structure and ground state.", "In our tests on five chlorides and bromides, the gap in r²SCAN with a U was up to 1.5 eV too narrow. We have tested no fluoride, whose gap may be several eV too narrow.", "r²SCAN+U+rVV10 can choose the wrong magnetic order, or give one to a crystal that really has none."], "caution": "Some of these results are doubtful; see the notes after them.", "structure": {"cell": {"a": 4.595, "b": 5.529, "c": 6.039, "alpha": 110.47, "beta": 93.13, "gamma": 89.45}, "sites": [["In", "1a", 0, 0, 0], ["Cr", "1a", 0.572, 0.3093, 0.7004], ["Sb", "1a", 0.4927, 0.6747, 0.3376], ["F", "1a", 0.3752, 0.3063, 0.2938], ["F", "1a", 0.3557, 0.5721, 0.9405], ["F", "1a", 0.3783, 0.04, 0.7728], ["F", "1a", 0.7405, 0.5886, 0.6018], ["F", "1a", 0.795, 0.0264, 0.4836], ["F", "1a", 0.8381, 0.5346, 0.1654]], "relaxed_in": "r²SCAN+U+rVV10 (U = 1 eV on Cr)", "starting_structure": "a calculated one from the Alexandria database"}, "values": {"electron_mass_mₑ": 1.2, "electron_masses_by_direction_mₑ": {"at 18° from [1−11]": 0.59, "at 19° from the normal to the bc plane": 1.8, "at 18° from [011]": 3.4}, "electron_mass_within_layers_mₑ": 1.0, "electron_density_of_states_mass_mₑ": 1.4, "effective_density_of_conduction_states_at_300_K_per_cm3": 4.2e+19, "conduction_bottom_at": "near k = (0.02, −0.57, 0.36)", "distance_to_the_next_conduction_band_of_its_spin_eV": 0.52, "distance_to_the_conduction_bottom_of_the_other_spin_eV": 0.06, "hole_mass_mₑ": 3.4, "hole_masses_by_direction_mₑ": {"at 17° from [101]": 1.8, "at 16° from [11−1]": 4.1, "at 19° from the normal to the ac plane": 12}, "hole_mass_within_layers_mₑ": 4.5, "hole_density_of_states_mass_mₑ": 2.8, "effective_density_of_valence_states_at_300_K_per_cm3": 1.1e+20, "valence_top_at": "zone-boundary point k = (0.5, 0, −0.5)", "distance_to_the_next_valence_band_of_its_spin_eV": 0.47, "distance_to_the_valence_top_of_the_other_spin_eV": 0.72}, "ground_state": {"method": "r²SCAN+U+rVV10", "program": "dft", "energy_above_hull_meV_per_atom": 259, "magnetic_order": "ferromagnetic", "kind_of_order_is_decided_in_this_method": false}, "notes_on_the_results": {"notes": ["The remaining notes are on the crystal's structure and ground state.", "The crystal's relaxation moved far from the starting structure.", "The magnetic order is undecided, since the lowest states are too close to rank with confidence.", "The gap depends on the order: in r²SCAN+U+rVV10 and on the same k-points, another state, with opposed spins and no net moment, has a gap that is 0.28 eV wider."], "on_the_method": {"known_error": "We have no test on magnets or on bands as narrow as its holes', whose masses depend strongly on the functional and the U, and whose real carriers often hop as small polarons."}}, "run_times": {"this_property": ["r²SCAN+U+rVV10 single point with band energies, 6 runs (9 atoms, 288 k-points, spin-polarised): from 18 s (bands at 1 k-point) to 48 s (bands at 320 k-points) on 16 vCPUs (AMD EPYC), summing to 3.6 min.", "BoltzTraP2, band interpolation and Boltzmann transport (9 atoms, 3 bands, 712 irreducible k-points): 14 s on 4 vCPUs (Intel Xeon).", "Together these used 58 vCPU-minutes."]}}